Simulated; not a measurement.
{"formula": "K3Cu2PuCl9", "space_group": "C2/m", "property": "Bader charges", "method": {"name": "r²SCAN+U+rVV10 (U = 3 eV on Cu), with Bader's analysis of the density", "program": "our DFT code", "known_error": "In our tests on over 100 crystals, our DFT code's and VASP's mean charges of an element differed by 0.01 e in the median, and by about 0.3 e at most, in perchlorates, where our DFT code's match a calculation with all the electrons."}, "notes": ["Sites are numbered by element in the order of the structure's list, and are given only where an element's atoms differ by 0.05 e or more.", "A Bader charge is not an oxidation state: in a salt it's usually smaller, and in an alloy it also counts how the atoms share the space.", "Our own script averages the atoms' charges, and gives any maximum of the density on a bond between two like atoms of a non-metal or metalloid to those atoms.", "Electrons between the atoms, as in an electride, count as an atom's unless the density has a maximum there.", "The values leave out spin–orbit coupling.", "The remaining notes are on the crystal's structure and ground state.", "A partly filled 5f shell has several states in r²SCAN, and a calculation can end in one that is up to 0.1 eV per atom above the lowest, with another gap and another ranking of the magnetic orders. An order of the 5f electrons can distort a crystal far more here than it really does: in our tests it strained a cubic one by 3.5%.", "r²SCAN puts the filled 5f levels of plutonium too high and the empty ones too low, which can close a gap, and then makes its magnetic order unreliable.", "r²SCAN+U+rVV10 can choose the wrong magnetic order, or give one to a crystal that really has none."], "caution": "The crystal's structure or ground state is in some doubt; see the notes after the results.", "values": {"mean_charges_e": {"K": 0.89, "Cu": 0.79, "Pu": 2.1, "Cl": -0.7}, "charges_of_unlike_sites_e": {"Cl1": -0.75, "Cl2": -0.68, "Cl3": -0.72, "Cl4": -0.7}, "mean_basin_volumes_Å3": {"K": 22.8, "Cu": 11.8, "Pu": 18.7, "Cl": 30.7}}, "structure": {"cell": {"a": 12.559, "b": 6.881, "c": 8.982, "beta": 93.04}, "sites": [["K", "2a", 0, 0, 0], ["K", "4i", 0.3301, 0, 0.7227], ["Cu", "4i", 0.3376, 0, 0.1391], ["Pu", "2c", 0, 0, 0.5], ["Cl", "2b", 0, 0.5, 0], ["Cl", "4e", 0.25, 0.25, 0], ["Cl", "4i", 0.1431, 0, 0.2979], ["Cl", "8j", 0.107, 0.2627, 0.6625]], "relaxed_in": "r²SCAN+U+rVV10 (U = 3 eV on Cu)", "starting_structure": "a calculated one from the Alexandria database"}, "ground_state": {"method": "r²SCAN+U+rVV10", "program": "our DFT code", "energy_above_hull_meV_per_atom": 59, "magnetic_order": "ferromagnetic", "kind_of_order_is_decided_in_this_method": false}, "notes_on_the_results": {"notes": ["The remaining notes are on the crystal's structure and ground state.", "The crystal's relaxation began in space group P-3m1 with 15 atoms in the primitive cell, and didn't keep that symmetry.", "The ground state's moments on plutonium are the spins alone, without the orbital moments that spin–orbit coupling brings. The real moments on plutonium, and their order, may be quite different, or they may vanish.", "The magnetic order is undecided, since the lowest states are too close to rank with confidence.", "The crystal comes out as a metal with its U, which suits insulators: a U favours moments, and an order of charges or orbitals that would open a gap can be missed.", "Spin–orbit coupling takes the ground state's density of states at the Fermi level from 0.29 to 0.37 per eV per atom."]}, "run_times": {"this_property": ["Our DFT code, r²SCAN+U+rVV10 single point with Bader charges (30 atoms, 144 k-points, spin-polarised): 10 min on 16 vCPUs (Intel Xeon)."]}}